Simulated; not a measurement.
{"formula": "K2TeBr6", "space_group": "Fm-3m", "property": "effective masses", "method": {"name": "r²SCAN+rVV10 without spin–orbit coupling or phonons, as the bare bands' conductivity masses, averaged over each edge's carriers at 300 K", "program": "The DFT code and BoltzTraP2 26.3.1", "known_error": "In our tests against HSE06 with spin–orbit coupling, r²SCAN's mean masses were 8% off for the electrons of 12 semiconductors and 13% off for the holes of nine, which were mostly too light."}, "notes": ["The distance to the next band is the least at one k-point, among the states within 0.1 eV of the edge.", "Spin–orbit coupling on its heavy atoms can change the masses markedly.", "The remaining notes are on the crystal's structure and ground state.", "A real form can lie above another if it is made at high pressure or temperature. DFT can also misrank two forms, as r²SCAN puts rutile above anatase, and hcp Co above bcc.", "The gap of a halide in r²SCAN+rVV10 is typically 25 to 35% too narrow, by our tests."], "values": {"electron_mass_mₑ": 0.38, "electron_density_of_states_mass_mₑ": 0.95, "effective_density_of_conduction_states_at_300_K_per_cm3": 2.3e+19, "conduction_bottom_at": "L", "distance_to_the_next_conduction_band_eV": 1.25, "hole_mass_mₑ": 1.5, "hole_density_of_states_mass_mₑ": 7.4, "effective_density_of_valence_states_at_300_K_per_cm3": 5.1e+20, "valence_top_at": "X", "distance_to_the_next_valence_band_eV": 0.47}, "structure": {"cell": {"a": 10.621}, "sites": [["K", "8c", 0.25, 0.25, 0.25], ["Te", "4a", 0, 0, 0], ["Br", "24e", 0.2541, 0, 0]], "relaxed_in": "r²SCAN+rVV10", "starting_structure": "a calculated one from the Materials Project"}, "ground_state": {"method": "r²SCAN+rVV10", "program": "dft", "energy_above_hull_meV_per_atom": 23, "magnetic_order": "none"}, "notes_on_the_results": {"notes": ["The remaining notes are on the crystal's structure and ground state.", "The crystal lies 23 meV per atom above another structure of this formula, a measured one (COD 2107057) in space group P2_1/c."]}, "run_times": {"this_property": ["r²SCAN+rVV10 single point with band energies, 3 runs (9 atoms, 3×3×3 k-mesh): from 4 s (bands at 1 k-point) to 8 s (bands at 29 k-points) on 4 vCPUs (AMD EPYC), summing to 18 s.", "r²SCAN+rVV10 single point with band energies, 4 runs (9 atoms, 3×3×3 k-mesh): from 8 s (bands at 200 k-points) to 13 s (bands at 320 k-points) on 16 vCPUs (AMD EPYC), summing to 42 s.", "BoltzTraP2, band interpolation and Boltzmann transport (9 atoms, 2 bands, 292 irreducible k-points): 6 s on 4 vCPUs (AMD EPYC).", "Together these used 13 vCPU-minutes."]}}